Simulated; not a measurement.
{"material": "amorphous Zr₃₆Al₂₆La₂₆Ti₁₂ oxide", "nominal_atomic_percent": {"Al": 9.49, "La": 9.49, "O": 63.5, "Ti": 4.38, "Zr": 13.14}, "how_its_cells_were_made": "The learned potential PET-MAD-S 1.6 cooled 6 melts of about 100 atoms (starting temperature 4000 to 4400 K) at 87 to 96 K/ps, with its pressure corrected to DFT's, to 45% of their starting temperature, and then to 300 K in a few ps. VASP, in r²SCAN+rVV10 without spin, then relaxed each glass's atoms and volume at 0 K. Springs kept the hot anions from pairing. So fast a quench leaves more disorder than a real glass has, and the composition may really crystallise or unmix.", "cell": "Number 4 of 6. One cell's values scatter about the glass's.", "atoms_in_the_cell": {"Al": 10, "La": 10, "O": 64, "Ti": 4, "Zr": 13}, "structure": {"method": "A learned potential's quench, last relaxed in r²SCAN+rVV10 by our DFT code.", "cubic_cell_side_angstrom": 10.994, "positions_angstrom": {"Al": [[8.91, 8.62, 3.1], [2.9, 8.12, 8.93], [4.69, 6.56, 6.79], [8.56, 5.66, 9.38], [0.72, 6.19, 9.39], [2.23, 6.21, 4.19], [7.75, 6.34, 6.33], [6.15, 10.02, 10.17], [0.71, 3.83, 7.31], [5.68, 7.04, 9.98]], "La": [[1.48, 2.8, 3.15], [0.88, 9.34, 3.33], [4.98, 4.04, 8.95], [7.26, 9.96, 7.07], [0.82, 2.89, 10.39], [9.12, 0.95, 4.36], [10.66, 7.97, 6.63], [9.28, 8.89, 10.26], [3.44, 5.47, 1.0], [3.95, 8.85, 1.37]], "O": [[3.52, 10.67, 6.3], [5.5, 3.37, 4.95], [8.7, 5.81, 4.91], [7.09, 4.42, 2.22], [9.98, 3.08, 3.5], [6.83, 2.74, 8.42], [7.53, 7.53, 3.03], [4.11, 3.42, 2.13], [4.97, 10.84, 0.48], [5.11, 6.82, 2.34], [3.23, 1.55, 4.65], [7.64, 6.75, 10.43], [0.23, 3.98, 1.37], [1.32, 7.55, 8.52], [5.9, 8.47, 0.07], [10.07, 9.72, 8.23], [8.85, 3.12, 5.72], [3.99, 2.28, 7.51], [1.72, 9.63, 1.07], [5.63, 6.43, 8.34], [2.78, 9.79, 9.49], [6.14, 6.45, 5.69], [9.34, 2.1, 0.46], [2.98, 1.23, 10.0], [3.9, 4.99, 6.97], [3.26, 9.48, 3.89], [1.48, 0.68, 7.85], [8.1, 5.25, 7.68], [7.5, 10.97, 10.96], [1.49, 7.48, 5.15], [5.08, 1.15, 2.71], [5.47, 10.75, 8.68], [2.04, 1.4, 1.22], [9.12, 5.59, 1.43], [1.52, 2.91, 6.06], [0.31, 5.38, 3.75], [1.27, 4.64, 8.76], [10.39, 0.64, 6.32], [3.83, 7.02, 4.94], [1.14, 6.14, 0.09], [7.6, 1.9, 2.59], [8.44, 10.22, 2.53], [5.97, 2.4, 0.05], [5.58, 5.53, 0.02], [10.74, 5.04, 6.49], [2.04, 6.9, 2.53], [3.78, 7.27, 10.2], [2.8, 4.55, 4.24], [7.42, 9.16, 9.16], [8.29, 7.94, 6.68], [3.69, 8.0, 7.33], [10.18, 8.03, 1.96], [8.72, 1.1, 8.52], [10.63, 2.7, 8.18], [9.81, 9.1, 4.52], [0.6, 0.7, 3.93], [5.39, 9.15, 5.53], [8.67, 3.96, 9.86], [0.17, 0.34, 10.16], [1.32, 9.67, 5.86], [3.3, 3.6, 10.64], [5.7, 9.62, 2.97], [6.7, 0.46, 5.08], [10.01, 6.63, 9.27]], "Ti": [[1.79, 10.88, 10.78], [3.0, 8.73, 5.66], [9.93, 4.58, 4.9], [10.56, 0.5, 8.12]], "Zr": [[7.04, 6.24, 1.4], [3.64, 0.43, 8.24], [7.74, 1.93, 10.18], [4.82, 10.97, 4.54], [0.08, 6.14, 1.81], [9.07, 3.53, 1.77], [5.69, 7.73, 4.1], [6.74, 0.09, 1.9], [3.66, 3.41, 5.75], [1.58, 0.72, 5.79], [4.06, 1.89, 0.69], [8.63, 3.2, 7.66], [5.86, 3.05, 3.1]]}}, "density": {"method": "The volume that VASP's r²SCAN+rVV10 gave after the learned potential's quench.", "known_error": "It was 4% from the measured density (root mean square) in 45 oxide glasses and dense films.", "g_per_cm3": 5.07}, "thermal_conductivity": {"method": "Calculated by the harmonic theory of Allen and Feldman, in r²SCAN+rVV10 without spin, by our plane-wave PAW DFT code. That relaxed the cell's atoms again at its volume, to 0.003 eV/Å, and found its force constants by perturbation theory, at 500 eV and Γ. They were interpolated to 4×4×4 wavevectors, with the long-ranged forces of the Born charges. A mode's diffusivity sums its couplings to the others by the heat flux, and we gave that sum's delta function a Gaussian's standard deviation of 1.1 meV, which is four spacings of the lower half of the modes. The modes have Bose–Einstein statistics, and the structure is frozen at every temperature. Anharmonicity, the long free paths of sound waves, any electrons' heat and a film's interfaces are left out.", "known_error": "It usually reads low, and it failed its check on films. For about 55 bulk oxide glasses at room temperature, it gave a median 0.8 of the measured value, and 0.65 to 1.1 for eight in ten. About a quarter of those were measured as diffusivities, which we multiplied by our own heat capacities. For 19 oxide and nitride films the median was 0.8 too, but that range was 0.5 to 1.6, and it predicted the changes between one laboratory's films no better than assuming none. In–Zn and In–Ga–Zn oxides read 0.45 to 0.75, and no oxide of Hf or Zr could be checked. Other temperatures are nearly unchecked, and the cold values can be much lower still, as Si₃N₄'s was at 100 K.", "at_300_k_w_per_m_k": 0.875, "along_x_y_and_z_at_300_k_w_per_m_k": [0.882, 0.875, 0.868], "by_temperature_w_per_m_k": {"100 K": 0.416, "150 K": 0.591, "200 K": 0.719, "250 K": 0.811, "300 K": 0.875, "400 K": 0.955, "500 K": 1.0, "600 K": 1.03}}, "dielectric_response": {"method": "Perturbation theory in r²SCAN+rVV10 by our DFT code, on a shifted 2×2×2 mesh, with the ions' part from the harmonic modes at Γ. One soft mode can dominate that part in a cell.", "known_error": "These weren't themselves checked against measurements. In 356 oxide cells both constants were a median 2% above those of a method in VASP, whose static constant erred by about 25% against measured oxides. That one was 1.6 to 1.8 times too high for five of nine films with much La or Zr, and only 0.4 to 0.6 of the four highest measured constants, those of Nb₂O₅, SrTa₂O₆, LaLuO₃ and a bismuth borate.", "electronic_dielectric_constant": 4.11, "static_dielectric_constant": 19.5, "mean_born_charges_e": {"Al": 2.9, "La": 4.19, "O": -2.37, "Ti": 4.39, "Zr": 4.84}}, "run_times": ["r²SCAN+rVV10 relaxation, perturbation theory with a field and Allen–Feldman sums in our DFT code (101 atoms): 577 s on 16 vCPUs (AMD EPYC)."]}